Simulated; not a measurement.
{"series": "The coherent twin boundary on (1 1 1) in fcc Ni, by biaxial strain", "what_changes": "the biaxial strain", "about": "These values are gathered from the members' own records, and the series may have further members that aren't given here. A pair of members is compared in the methods that have both. The methods disagree on it if two put it in opposite orders, each by more than any stated margin, and it's otherwise too close to tell if one is within that margin. Signs are counted likewise. A percentage is null where the mean size is within the margin. Agreement between methods doesn't show that they're right.", "quantities": [{"quantity": "the fault's energy, in mJ/m²", "methods_and_checks": [{"for": ["−2% of biaxial strain", "+2% of biaxial strain"], "about": "The strain lies in the fault's plane, and the crystal is free along the normal. Against measured intrinsic faults in eight fcc metals, three of them from compilations, the median error was 7% (11 mJ/m²) in r²SCAN, 9% in PBEsol and 21% in RPBE. Other stackings weren't checked, nor any hcp metal but Co. The effect of strain or of carriers hasn't been checked against measurements."}, {"for": ["none"], "about": "Against measured intrinsic faults in eight fcc metals, three of them from compilations, the median error was 7% (11 mJ/m²) in r²SCAN, 9% in PBEsol and 21% in RPBE. Other stackings weren't checked, nor any hcp metal but Co."}], "members": [{"member": "−2% of biaxial strain"}, {"member": "none"}, {"member": "+2% of biaxial strain"}]}]}